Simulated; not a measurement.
{"formula": "AlP", "crystal": "AlP", "space_group": "F-43m", "property": "how much a point defect lowers the lattice thermal conductivity", "of": {"defect": "As on Al's site", "site": "4a (0, 0, 0)", "charge": 0, "unpaired_electrons": 0, "guest's_distance_from_that_site_in_r²SCAN_Å": 0.0, "masses_amu": {"As": 74.9, "Al": 27.0}, "1e20_per_cm3_as_percent_of_the_atoms": 0.2}, "series": ["Defects on Al's site in AlP, at a charge of 0, as scatterers of heat", "As on Al's site in AlP, at each charge, as a scatterer of heat", "As on Al's site in different crystals, at a charge of 0, as a scatterer of heat"], "method": {"programs": "VASP 6.6.1 for the forces, phono3py 4.13 for three-phonon scattering and the Boltzmann equation, FourPhonon 1.3 for four-phonon scattering, and our own scripts for the sum over the three lowest branches, isotope scattering (by Tamura's formula), relaxations, force constants and T-matrix", "steps": ["The defect's spin and starting structure were taken from a separate search of ours in VASP, among several structures. By that search's energies in r²SCAN, set against HSE06's band edges, this is its stable charge for Fermi levels from 1.42 to 2.28 eV above the valence-band top, in a gap of 2.28 eV.", "It was relaxed in r²SCAN in supercells of 64 and 216 sites, and from r²SCAN's structure in HSE06 and in PBEsol in 64, each at that method's own lattice constants. Since one k-point can distort a defect in the small supercell, r²SCAN relaxed it there with 4 symmetric ones, and the force that one alone then leaves was taken out of the other two methods' relaxations. Its distances and stretching constants are given for the large supercell in r²SCAN, and for the small one in the other two.", "In each of those, force constants were calculated for the guest and its first neighbours, and for any far-moved or spin-bearing atoms and their neighbours, by moves of ±0.02 Å, with symmetry used for equivalent atoms. In r²SCAN's small supercell that was done for the nearest 17 atoms, out to about the second neighbours, and every method takes the outer ones' part from there. HSE06 and PBEsol take the change from the small supercell to the large one from r²SCAN. Further out, to about 11 Å, the change in the force constants comes from the defect's strain and the pure crystal's third-order constants.", "Each phonon's rate of scattering is the T-matrix's, which holds to all orders for one defect in an endless crystal (after Mingo and others, 2010). It's averaged over the defect's orientations, multiplied by the concentration, and added to the phonon's other rates. A rate that is given for a frequency is a weighted mean over the phonons within about 12% of it, each scaled to it as the fourth power (or within about 20% and as the square, for the pure crystal's). So near a sharp resonance it can be far from the rate at that very frequency. Mass and bonds interfere, so their separate parts don't add up to the whole. A resonance here is a frequency at which one scattering channel's phase shift rises through an odd multiple of π/2, where that channel scatters as strongly as it can. It may be sharp or very broad, and is counted only if the shift goes on by at least 0.1π before it falls back. The shifts are found with the crystal's spectrum smoothed over about 0.2% of its highest frequency, so a resonance that needs a sharper feature of that spectrum, such as a flat band's edge, isn't counted. In 200 tests on coarser grids of frequencies and wavevectors, 96% gave the same result within 3%. In the others the lowest resonance moved by up to 60%, or was found on only one grid.", "The pure crystal was relaxed in each method, at 0 K and with no thermal expansion. HSE06's was relaxed in r²SCAN with the hybrid's change in the forces and stress added, as found in a supercell of 64 atoms.", "Its harmonic force constants come from moving each atom by ±0.02 Å, in r²SCAN in a supercell of 216 atoms. HSE06's and PBEsol's are those, plus the method's own difference from r²SCAN in 64 atoms. Each supercell has one k-point, away from Γ, and a cutoff of 420 eV. The dipoles' long-range part has VASP's Born charges in PBEsol, and the electronic permittivity in r²SCAN from our DFT code. It's multiplied by 1.00 in HSE06 and 0.90 in PBEsol, as fitted to their distant force constants.", "Its third- and fourth-order constants were fitted to the forces in small, randomly shaken supercells, in r²SCAN and in PBEsol. HSE06 has no fit of its own. It takes r²SCAN's, with the third order multiplied by 1.00, the ratio of the two methods' cubic forces in one shaken supercell.", "The conductivity is the lattice's alone, with three-phonon, four-phonon and natural isotope scattering, and is a mean over directions unless one is named. Relaxation times were summed over a mesh of 29,791 wavevectors, except in the three lowest branches, which our own script summed over 6,000 distinct ones that crowd towards Γ. There the three- and four-phonon rates are interpolated, with the three-phonon ones near Γ calculated on meshes two and four times as fine. For longer waves than were calculated, both are taken to fall as the square of the frequency. What the full solution of the Boltzmann equation adds to the relaxation times' result was taken from a mesh of 9,261 wavevectors, and the tunnelling between branches was added."], "known_error": "This method missed our pass mark against measurements at 300 K. For 11 impurities that give few free carriers, r²SCAN's added thermal resistivity is typically off by a factor of 1.6, either way, where the mark was 1.5. The worst three are off by 2.5 to 3, and the conductivity itself typically by 22%. Of 21 pairs of their samples that differ clearly, 15 are in the right order. A twelfth impurity gave no result. The change in the force constants is cut off beyond the nearest atoms, in every method alike. Against r²SCAN's own forces for a frozen sound wave, on ten dopants, that put the bonds' part of the scattering off by about 10% in the middle of the acoustic band, and by a typical factor of 1.5 (2.7 at worst) at the lowest frequencies tested, either way. Against published calculations of 12 defects, r²SCAN's added resistivity is within 40% for nine. For three shallow dopants it's about two to four times smaller than theirs, which we haven't explained."}, "results": {"r²SCAN": {"mean_conductivity_at_300_K_W_per_m_K": {"pure": 107, "1e17 per cm³": 107, "1e18 per cm³": 102, "1e19 per cm³": 79.8, "1e20 per cm³": 38.5, "1e21 per cm³": 12.3}, "defects_per_cm3_that_lower_it_by": {"a tenth": 2.4e+18, "half": 4.3e+19}, "with_1e20_defects_per_cm3": {"fall_at_300_K_percent": 64, "added_thermal_resistivity_at_300_K_m_K_per_kW": 17, "conductivity_at_300_K_with_part_of_the_scattering_W_per_m_K": {"the change of mass alone": 62.5, "the change of the bonds alone": 45.9}, "other_conductivities_W_per_m_K": {"at 200 K": {"pure": 195, "with_defects": 51.3}, "at 400 K": {"pure": 73.8, "with_defects": 31.5}, "at 600 K": {"pure": 44.3, "with_defects": 23.1}, "with boundaries that limit free paths to 20 nm, at 300 K": {"pure": 14.5, "with_defects": 10.1}, "with boundaries that limit free paths to 100 nm, at 300 K": {"pure": 37.5, "with_defects": 18.0}, "with boundaries that limit free paths to 1000 nm, at 300 K": {"pure": 76.3, "with_defects": 26.1}}, "below_which_half_of_the_heat_is_carried_by_relaxation_times_at_300_K": {"frequency_THz": {"pure": 3.4}, "free_path_nm": {"pure": 190}}, "mean_scattering_rates_of_phonons_at_300_K_per_ns": {"1 THz": {"by_the_defects": 1.2, "by_their_mass_alone": 0.12, "by_their_bonds_alone": 1.0, "in_the_pure_crystal": 2.7}, "1.5 THz": {"by_the_defects": 8.3, "by_their_mass_alone": 0.77, "by_their_bonds_alone": 6.7, "in_the_pure_crystal": 5.5}, "2 THz": {"by_the_defects": 55, "by_their_mass_alone": 3.7, "by_their_bonds_alone": 35, "in_the_pure_crystal": 6.9}, "3 THz": {"by_the_defects": 250, "by_their_mass_alone": 78, "by_their_bonds_alone": 260, "in_the_pure_crystal": 25}, "4 THz": {"by_the_defects": 130, "by_their_mass_alone": 72, "by_their_bonds_alone": 110, "in_the_pure_crystal": 40}, "6 THz": {"by_the_defects": 71, "by_their_mass_alone": 40, "by_their_bonds_alone": 47, "in_the_pure_crystal": 56}}}, "lowest_resonance": {"frequency_THz": 2.6}, "the_guest's_neighbours": [{"to": "4 P", "distance_Å": 2.51, "stretching_constant_eV_per_Å2": 3.6}], "Al's_neighbours_in_the_pure_crystal": [{"to": "4 P", "distance_Å": 2.37, "stretching_constant_eV_per_Å2": 6.3}], "principal_stiffnesses_against_moving_that_atom_alone_eV_per_Å2": {"As": [8.8, 8.8, 8.8], "Al in the pure crystal": [11.3, 11.3, 11.3]}}, "HSE06": {"mean_conductivity_at_300_K_W_per_m_K": {"pure": 107, "1e17 per cm³": 106, "1e18 per cm³": 100, "1e19 per cm³": 77.1, "1e20 per cm³": 37.3, "1e21 per cm³": 11.7}, "defects_per_cm3_that_lower_it_by": {"a tenth": 1.9e+18, "half": 4e+19}, "with_1e20_defects_per_cm3": {"fall_at_300_K_percent": 65, "added_thermal_resistivity_at_300_K_m_K_per_kW": 17, "conductivity_at_300_K_with_part_of_the_scattering_W_per_m_K": {"the change of mass alone": 62.5, "the change of the bonds alone": 43.8}, "other_conductivities_W_per_m_K": {"at 200 K": {"pure": 194, "with_defects": 49.3}, "at 400 K": {"pure": 73.2, "with_defects": 30.5}, "at 600 K": {"pure": 44.3, "with_defects": 22.5}, "with boundaries that limit free paths to 20 nm, at 300 K": {"pure": 14.3, "with_defects": 10.0}, "with boundaries that limit free paths to 100 nm, at 300 K": {"pure": 36.7, "with_defects": 17.7}, "with boundaries that limit free paths to 1000 nm, at 300 K": {"pure": 75.0, "with_defects": 25.3}}, "below_which_half_of_the_heat_is_carried_by_relaxation_times_at_300_K": {"frequency_THz": {"pure": 3.2}, "free_path_nm": {"pure": 220}}, "mean_scattering_rates_of_phonons_at_300_K_per_ns": {"1 THz": {"by_the_defects": 1.5, "by_their_mass_alone": 0.12, "by_their_bonds_alone": 1.3, "in_the_pure_crystal": 2.7}, "1.5 THz": {"by_the_defects": 12, "by_their_mass_alone": 0.79, "by_their_bonds_alone": 9.6, "in_the_pure_crystal": 5.5}, "2 THz": {"by_the_defects": 90, "by_their_mass_alone": 3.8, "by_their_bonds_alone": 58, "in_the_pure_crystal": 6.8}, "3 THz": {"by_the_defects": 230, "by_their_mass_alone": 84, "by_their_bonds_alone": 250, "in_the_pure_crystal": 24}, "4 THz": {"by_the_defects": 130, "by_their_mass_alone": 69, "by_their_bonds_alone": 100, "in_the_pure_crystal": 42}, "6 THz": {"by_the_defects": 67, "by_their_mass_alone": 39, "by_their_bonds_alone": 48, "in_the_pure_crystal": 55}}}, "lowest_resonance": {"frequency_THz": 2.5}, "the_guest's_neighbours": [{"to": "4 P", "distance_Å": 2.49, "stretching_constant_eV_per_Å2": 4.1}], "Al's_neighbours_in_the_pure_crystal": [{"to": "4 P", "distance_Å": 2.37, "stretching_constant_eV_per_Å2": 6.5}], "principal_stiffnesses_against_moving_that_atom_alone_eV_per_Å2": {"As": [9.5, 9.5, 9.5], "Al in the pure crystal": [11.4, 11.4, 11.4]}}, "PBEsol": {"mean_conductivity_at_300_K_W_per_m_K": {"pure": 84.3, "1e17 per cm³": 83.8, "1e18 per cm³": 80.0, "1e19 per cm³": 63.6, "1e20 per cm³": 34.9, "1e21 per cm³": 12.1}, "defects_per_cm3_that_lower_it_by": {"a tenth": 2.3e+18, "half": 5.8e+19}, "with_1e20_defects_per_cm3": {"fall_at_300_K_percent": 59, "added_thermal_resistivity_at_300_K_m_K_per_kW": 17, "conductivity_at_300_K_with_part_of_the_scattering_W_per_m_K": {"the change of mass alone": 52.8, "the change of the bonds alone": 40.1}, "other_conductivities_W_per_m_K": {"at 200 K": {"pure": 153, "with_defects": 48.1}, "at 400 K": {"pure": 57.6, "with_defects": 27.7}, "at 600 K": {"pure": 34.6, "with_defects": 19.7}, "with boundaries that limit free paths to 20 nm, at 300 K": {"pure": 12.0, "with_defects": 8.84}, "with boundaries that limit free paths to 100 nm, at 300 K": {"pure": 28.6, "with_defects": 15.7}, "with boundaries that limit free paths to 1000 nm, at 300 K": {"pure": 57.2, "with_defects": 23.1}}, "below_which_half_of_the_heat_is_carried_by_relaxation_times_at_300_K": {"frequency_THz": {"pure": 2.6}, "free_path_nm": {"pure": 310}}, "mean_scattering_rates_of_phonons_at_300_K_per_ns": {"1 THz": {"by_the_defects": 1.3, "by_their_mass_alone": 0.15, "by_their_bonds_alone": 1.1, "in_the_pure_crystal": 3.0}, "1.5 THz": {"by_the_defects": 9.8, "by_their_mass_alone": 1.1, "by_their_bonds_alone": 7.5, "in_the_pure_crystal": 6.0}, "2 THz": {"by_the_defects": 80, "by_their_mass_alone": 5.8, "by_their_bonds_alone": 42, "in_the_pure_crystal": 7.8}, "3 THz": {"by_the_defects": 190, "by_their_mass_alone": 96, "by_their_bonds_alone": 190, "in_the_pure_crystal": 37}, "4 THz": {"by_the_defects": 82, "by_their_mass_alone": 45, "by_their_bonds_alone": 66, "in_the_pure_crystal": 71}, "6 THz": {"by_the_defects": 55, "by_their_mass_alone": 29, "by_their_bonds_alone": 39, "in_the_pure_crystal": 87}}}, "lowest_resonance": {"frequency_THz": 2.5}, "the_guest's_neighbours": [{"to": "4 P", "distance_Å": 2.49, "stretching_constant_eV_per_Å2": 4.1}], "Al's_neighbours_in_the_pure_crystal": [{"to": "4 P", "distance_Å": 2.37, "stretching_constant_eV_per_Å2": 6.3}], "principal_stiffnesses_against_moving_that_atom_alone_eV_per_Å2": {"As": [9.0, 9.0, 9.0], "Al in the pure crystal": [10.8, 10.8, 10.8]}}}, "agreement": "At 300 K, 1e20 of these defects per cm³ lower the mean conductivity by 64% in r²SCAN, 65% in HSE06 and 59% in PBEsol. So the methods agree closely on the added resistivity, whose largest value is 1.05 times the smallest. Beside that of the Al that it replaces, the guest's mean stiffness is 22% lower in r²SCAN, 16% lower in HSE06 and 17% lower in PBEsol. In every method the change of the bonds alone scatters more than that of mass. The lowest resonance is at 2.6 THz in r²SCAN, 2.5 THz in HSE06 and 2.5 THz in PBEsol.", "structure": {"host": {"cell_in_Å": {"r²SCAN": {"a": 5.473}, "HSE06": {"a": 5.47}, "PBEsol": {"a": 5.471}}, "sites_in_r²SCAN": [["Al", "4a", 0.0, 0.0, 0.0], ["P", "4c", 0.25, 0.25, 0.25]], "starting_structure": "a measured one from the Crystallography Open Database"}, "the_guest's_place_in_r²SCAN_as_fractions_of_the_cell": [0.0, 0.0, 0.0], "nearby_atoms_in_r²SCAN_in_Å_from_the_guest_with_x_along_a_and_y_in_the_plane_of_a_and_b": [["As", 0.0, 0.0, 0.0], ["P", 1.45, 1.45, 1.45], ["P", -1.45, -1.45, 1.45], ["P", -1.45, 1.45, -1.45], ["P", 1.45, -1.45, -1.45], ["Al", 2.76, 2.76, -0.01], ["Al", -2.76, -2.76, -0.01], ["Al", -2.76, -0.01, -2.76], ["Al", 0.01, 2.76, -2.76], ["Al", 2.76, -0.01, 2.76], ["Al", 0.01, -2.76, 2.76], ["Al", 2.76, -2.76, 0.01], ["Al", -0.01, -2.76, -2.76], ["Al", 2.76, 0.01, -2.76], ["Al", -2.76, 2.76, 0.01], ["Al", -2.76, 0.01, 2.76], ["Al", -0.01, 2.76, 2.76]]}, "notes": {"on all the methods": ["These values are for this defect alone, spread at random, with no clusters or precipitates. The higher concentrations may be far more than the crystal can dissolve.", "Spin–orbit coupling is left out.", "In r²SCAN, the added resistivity at 1e20 per cm³ changes by 0.13% without the finest mesh of wavevectors, by relaxation times, and by 2.8% if the second neighbours' own force constants come from the strain alone.", "In the small supercell, one k-point leaves a force of up to 0.27 eV/Å in r²SCAN on the structure that was relaxed with several. So the defect feels its periodic images strongly there, and the other methods' differences from r²SCAN are less sure.", "The pure crystal's own force constants and scattering rates were calculated once beforehand, in 86 core-hours, which the runs below leave out."], "on r²SCAN": ["Left free, it lost some of the symmetry of r²SCAN's structure in the small supercell, but gained only 2 meV by that. The single k-point lacks that symmetry too and is the likely cause, so it was relaxed again with the symmetry held, and that is the structure used."], "on HSE06": ["Left free, it lost some of the symmetry of r²SCAN's structure in the small supercell, but gained under 1 meV by that. The single k-point lacks that symmetry too and is the likely cause, so it was relaxed again with the symmetry held, and that is the structure used."], "on PBEsol": ["Left free, it lost some of the symmetry of r²SCAN's structure in the small supercell, but gained under 1 meV by that. The single k-point lacks that symmetry too and is the likely cause, so it was relaxed again with the symmetry held, and that is the structure used."]}, "run_times": ["r²SCAN relaxation in VASP, 3 runs (64 to 216 atoms): 443 to 936 s each on 32 vCPUs (AMD EPYC, Intel Xeon).", "r²SCAN relaxation in VASP (64 atoms): 106 s on 16 vCPUs (AMD EPYC).", "r²SCAN force constants in VASP (64 atoms): 576 s on 16 vCPUs (AMD EPYC).", "the change in the force constants, and the supercell's stability, 4 runs: 1 to 2 s each on 4 vCPUs (AMD EPYC, Intel Xeon).", "r²SCAN force constants in VASP, 2 runs (216 atoms): 940 to 977 s each on 32 vCPUs (Intel Xeon).", "the change in the force constants, matched between the supercells, 3 runs: 1 to 2 s each on 4 vCPUs (Intel Xeon).", "the T-matrix, and the Boltzmann equation in phono3py, 3 runs: 354 to 471 s each on 16 vCPUs (AMD EPYC, Intel Xeon).", "the scattering's phase shifts, for any resonances, 3 runs: 71 to 88 s each on 16 vCPUs (AMD EPYC, Intel Xeon).", "HSE06 relaxation in VASP, 2 runs (64 atoms): 224 to 508 s each on 16 vCPUs (AMD EPYC, Intel Xeon).", "HSE06 force constants in VASP (64 atoms): 1,372 s on 16 vCPUs (Intel Xeon).", "PBEsol relaxation in VASP, 2 runs (64 atoms): 37 to 74 s each on 16 vCPUs (AMD EPYC, Intel Xeon).", "PBEsol force constants in VASP (64 atoms): 182 s on 16 vCPUs (AMD EPYC)."]}